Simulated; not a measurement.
{"formula": "Sr3Ce2PuAs6", "space_group": "C2/m", "property": "altermagnetism and spin splitting", "method": {"name": "r²SCAN+rVV10", "program": "dft", "known_error": "Its classing of a given order agreed with a second analysis for all 137 antiferromagnets in our tests, so it is as sure as the calculated order and structure."}, "notes": ["These values belong to the calculated collinear order, which may well not be the real one, and another order would have others.", "The values leave out spin–orbit coupling.", "The remaining notes are on the crystal's structure and ground state.", "r²SCAN leaves the 4f electron of trivalent Ce at the Fermi level, which can make an insulator a metal. A partly filled 4f shell has several states in r²SCAN, and a calculation can end in one that is up to 0.1 eV per atom above the lowest.", "A partly filled 5f shell has several states in r²SCAN, and a calculation can end in one that is up to 0.1 eV per atom above the lowest, with another gap and another ranking of the magnetic orders.", "The moments on plutonium are the spins alone, without the orbital moment, which opposes the spin and is usually as large or larger. The real moments on plutonium, and their order, may be quite different, or they may vanish. With five 5f electrons plutonium's real moment is about 1 μB at most, and with six it is zero, so a larger spin here doesn't mean a larger real moment.", "r²SCAN+rVV10 can choose the wrong magnetic order, or give one to a crystal that really has none."], "caution": "The crystal's structure or ground state is in some doubt; see the notes after the results.", "values": {"is_altermagnet": false, "largest_spin_moment_within_a_sphere_μB": 4.4}, "structure": {"cell": {"a": 7.426, "b": 12.879, "c": 7.492, "beta": 109.34}, "sites": [["Sr", "2a", 0, 0, 0], ["Sr", "4g", 0, 0.3329, 0], ["Ce", "4h", 0, 0.1666, 0.5], ["Pu", "2d", 0, 0.5, 0.5], ["As", "4i", 0.2425, 0, 0.7198], ["As", "8j", 0.2386, 0.3343, 0.7198]], "relaxed_in": "r²SCAN+rVV10", "starting_structure": "a calculated one from the Alexandria database"}, "ground_state": {"method": "r²SCAN+rVV10", "program": "dft", "energy_above_hull_meV_per_atom": 5, "magnetic_order": "antiferromagnetic"}, "notes_on_the_results": {"notes": ["In the calculated order, spins are opposed in 2/3 of the Pu–Pu pairs at 7.43 Å and in none at 7.49 Å. The real crystal's pattern can be another.", "It isn't an altermagnet, since a translation takes one spin's atoms to the other's, which makes the two spins' bands the same at every k-point. None of the orders that were searched is one.", "The remaining notes are on the crystal's structure and ground state.", "The ground state's band edges weren't searched for again with spin–orbit coupling, so its gap with that may be too wide.", "In r²SCAN+rVV10, a gap as narrow as this crystal's is often half the real one, or less.", "Its Ce comes out tetravalent, with no moment, which is doubtful in a compound without N, O, F or Cl: in our tests Ce was trivalent in all 30 such compounds that had a gap and a measured structure, though most of their formulas ask for that. So the real crystal, if it exists, may have moments on Ce, and then a narrower gap or none, whatever the method's usual error."]}}